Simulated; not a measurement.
{"formula": "CdSnP2", "space_group": "I-42d", "property": "sound speeds, the Debye temperature, and rough estimates of the thermal conductivity", "method": {"name": "Christoffel's equation for sound, starting from the crystal as relaxed in AM05", "program": "VASP 6.6.1", "run_in": "AM05", "by_quantity": ["Debye temperature, longitudinal speed of sound, transverse speed of sound: AM05, from the elastic constants"], "in_general": "The elastic constants, from strained cells in the ground state's own method, give the speeds and the Debye temperature. Cahill's model gives the conductivity of a glass, and Slack's formula a rough one for the crystal, with no scattering calculated and the anharmonicity guessed from Poisson's ratio. In our test on 51 measured crystals, with r²SCAN's elastic constants, Slack's was typically off by a factor of 2.6, either way. The ground state's own program gives the stresses. Our own scripts fit the elastic constants to them, and apply the published formulas."}, "values": {"longitudinal_sound_speed_of_a_polycrystal_in_km/s": 4.64, "shear_sound_speed_of_a_polycrystal_in_km/s": 2.53, "Debye_mean_of_the_sound_speeds_in_km/s": 2.8, "highest_sound_speed_in_any_direction_in_km/s": 4.95, "lowest_sound_speed_in_any_direction_in_km/s": 2.02, "acoustic_impedance_of_a_polycrystal_in_MRayl": 22.4, "Debye_temperature_from_the_elastic_constants_in_K": 284, "least_lattice_thermal_conductivity_at_300_K_by_Cahill's_model_in_W/(m_K)": 0.59, "lattice_thermal_conductivity_at_300_K_by_Slack's_formula_in_W/(m_K)": 4.4}, "structure": {"cell": {"a": 5.894, "c": 11.585}, "sites": [["Cd", "4a", 0, 0, 0], ["Sn", "4b", 0, 0, 0.5], ["P", "8d", 0.2546, 0.25, 0.125]], "relaxed_in": "AM05", "starting_structure": "a calculated one from the Materials Project"}, "notes_on_the_results": {"notes": ["Sound, from the elastic constants by VASP's AM05: in a polycrystal 4.64 km/s lengthwise and 2.53 in shear, from a bulk modulus of 62.8 GPa, a shear modulus of 31.0 GPa and a density of 4.84 g/cm³. Its acoustic impedance is 22.4 MRayl.", "The three waves' speeds in km/s are 4.31, 2.94 and 2.92 along a; 4.28, 2.94 and 2.94 along c. Over all directions they range from 2.02 to 4.95.", "Debye temperature: 284 K, from a mean speed of 2.80 km/s, which is over the single crystal's directions and weights the slowest waves most.", "Cahill's model gives 0.59 W/(m K) at 300 K for the conductivity that its lattice would have as a glass, which is roughly the least that it could have.", "Slack's formula gives 4.4 W/(m K) at 300 K, for 8 atoms in the primitive cell and a Grüneisen parameter of 1.70, which is only guessed from Poisson's ratio, 0.29. No scattering of phonons was calculated."]}, "run_times": {"this_calculation": ["The learned potential PET-OMat, finite-difference Hessian to precondition DFT's relaxation, 4 runs (8 atoms): 10 to 11 s each on 4 vCPUs (AMD EPYC), summing to 43 s.", "VASP, AM05 relaxation in a fixed cell for the elastic constants, 4 runs (8 atoms, 12×12×12 k-mesh, 3 steps): 8.9 to 30 min each on 16 vCPUs, summing to 75 min.", "Together these used 20 vCPU-hours."]}}